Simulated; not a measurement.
{"material": "amorphous LaAlO₃", "defect": "N in place of O", "method": "These results are calculated by density functional theory, in the hybrid HSE06 unless a key names another functional. The film is modelled by 6 periodic cells, with no surface, which were chosen from 8 for a low energy and a wide gap. First the learned potential PET-MAD-S 1.6 quenched them from the melt at about 60 K/ps, with springs to keep hot anions from pairing. r²SCAN then aged each by keeping whichever of over 100 local disturbances lowered it, and r²SCAN+rVV10 relaxed it to zero stress. Plain r²SCAN then relaxed its atoms once more. Each site is a random O atom of a cell. The film only relaxes about the defect, and isn't melted or annealed with it, so an impurity that was there during growth may be bonded otherwise. Our plane-wave PAW DFT code relaxed each charge at fixed volume and spin, first in r²SCAN (500 eV) from distorted starts and from the neighbouring charges' structures, and then in HSE06 (450 eV) from the best of those, at the k-point (¼, ¼, ¼), with Γ too for the band edges. Spin–orbit coupling and zero-point motion are left out. Charged cells have Kumagai and Oba's correction, and vertical levels that of Gake et al., both in our own code, with the film's dielectric constants from perturbation theory in r²SCAN, at Γ in one to three of its cells.", "known_error": "In our tests, mostly on vacancies, H and main-group guests in oxides and nitrides, a site's thermodynamic level in HSE06 moved by 0.05 eV in VASP at the same structures (root mean square), by 0.2 in a cell four times as large, and by 0.2 with 60% more starts, which moved a mean of six sites by 0.1. Most hardly moved, and a few by 1 eV or more. Those starts moved HSE06's vertical levels by 0.4 eV, and formation energies in both HSE06 and r²SCAN by 0.2, apart from two sites in Si₃N₄. Where we compared them, HSE06's gaps of such cells lay from about 1.5 eV under measured ones (SiO₂ and AlN) to about 1 over (Nb₂O₅), so whether a level near an edge is in a real film's gap isn't settled.", "check_against_measurements": "In HSE06, eleven vertical levels in amorphous oxides were 0.9 eV from measured absorption, photoemission and detrapping energies (root mean square), which misses our bar of 0.6, though an absorption also has the attraction that these leave out. The error in a change was 1.2 eV, against 2.1 for predicting none. HSE06's thermodynamic levels in two silicate glasses failed against redox potentials in melts: under 80% of pairs were in order, and changes were worse than predicting none. A melt compensates each charge and these cells don't, and the errors follow the defect's charge, by about 1 eV for each unit.", "definitions": "A level is the Fermi level at which two relaxed charges are equal in energy, whatever barrier lies between them. A vertical level keeps the atoms of its first charge, and has no attraction between electron and hole. Each method's edges are its own highest filled and lowest empty levels of the same cell with nothing added. They can be tail states, and they and the film's own traps can lie on the miscoordinated atoms that a fast quench leaves. U is the level at which a charge gains an electron less that at which it loses one. It is given only at sites where every carrier is on or beside the defect, so its mean needn't be the difference of the mean levels. A carrier counts as spread if under about half of it lies in a sphere of 15 atoms' volume. So small a cell can't hold a shallow, hydrogen-like state. A state with no unpaired electron is spin-restricted. Each method has its own state of each charge, which is the lowest that it found, except that one with a spread carrier has to be 0.7 eV lower to count, and one with a carrier trapped elsewhere 0.5 eV. Charges that weren't tried can be lower, as the film itself can trap further carriers. A bond is any contact within 0.45 Å of the covalent radii's sum that no third atom bridges at over 80°. Formation energies have the Fermi level at the method's own valence edge, and exchange atoms with N₂ molecules and O₂ molecules. They leave out what the glass itself gained, where undoing the defect shows a gain. An atom's spin or share is that in its Voronoi cell.", "charges_tried": ["+1", "0", "−1"], "site": "1 of 6", "place_angstrom": [2.42, 3.74, 0.78], "bonds_of_the_O_that_was_there_in_r2scan": "Al at 1.77, Al at 2.01, La at 2.50, La at 2.82 Å", "the_host_cells_atoms_by_number_of_bonds_in_r2scan": {"Al": {"4": 18, "5": 3}, "La": {"6": 6, "7": 9, "8": 5, "9": 1}, "O": {"3": 19, "4": 42, "5": 2}}, "structure_before_relaxing_made_from_the_r2scan_host": {"lattice_angstrom": [[11.308, -0.097, 0.206], [-0.097, 11.416, 0.007], [0.204, 0.007, 11.607]], "positions_angstrom": {"Al1": [1.47, 2.74, 6.25], "Al2": [2.61, 8.55, 4.9], "Al3": [5.11, 5.37, 9.05], "Al4": [10.72, 0.56, 5.37], "Al5": [3.9, 3.0, 1.41], "Al6": [9.84, 9.94, 7.42], "Al7": [2.59, 4.5, 3.79], "Al8": [10.85, 7.65, 5.43], "Al9": [9.4, 4.23, 0.49], "Al10": [3.88, 0.74, 11.05], "Al11": [4.68, 2.21, 4.29], "Al12": [1.26, 10.45, 0.66], "Al13": [3.54, 9.13, 10.35], "Al14": [1.08, 6.88, 10.67], "Al15": [7.06, 7.38, 7.76], "Al16": [10.46, 9.15, 10.4], "Al17": [0.74, 9.8, 3.15], "Al18": [0.61, 4.41, 1.35], "Al19": [4.67, 7.02, 3.39], "Al20": [3.34, 0.16, 5.91], "Al21": [7.64, 9.97, 2.11], "La22": [6.93, 4.98, 2.39], "La23": [7.05, 3.17, 10.75], "La24": [7.0, 4.27, 6.32], "La25": [4.63, 10.68, 2.52], "La26": [1.61, 1.46, 2.86], "La27": [2.09, 5.69, 7.29], "La28": [3.55, 5.96, 0.56], "La29": [10.14, 7.19, 1.77], "La30": [7.06, 10.79, 10.01], "La31": [7.03, 7.64, 11.42], "La32": [4.37, 8.85, 7.37], "La33": [9.77, 5.81, 8.59], "La34": [1.37, 3.31, 9.9], "La35": [1.24, 11.2, 8.58], "La36": [10.24, 0.76, 11.65], "La37": [6.98, 11.3, 6.13], "La38": [7.73, 7.98, 4.71], "La39": [4.73, 2.14, 8.08], "La40": [10.33, 4.53, 4.85], "La41": [9.42, 1.89, 8.11], "La42": [8.16, 1.67, 3.16], "O43": [8.83, -0.09, 1.9], "O44": [5.46, 1.11, 10.31], "O45": [1.05, 4.07, 3.05], "O46": [3.28, 5.95, 3.18], "O47": [8.37, 1.33, 10.23], "O48": [6.22, 4.05, 8.69], "O49": [3.03, 7.37, 6.08], "O50": [0.83, 0.72, 0.96], "O51": [9.27, 3.98, 6.99], "O52": [4.03, 8.61, 3.82], "O53": [9.3, 4.18, 10.26], "O54": [8.14, 8.28, 2.21], "O55": [8.94, 9.78, 10.97], "O56": [5.25, 9.03, 9.96], "O57": [11.01, 3.25, 0.4], "O58": [10.76, 9.21, 8.68], "O59": [0.01, 11.2, 3.86], "O60": [0.2, 9.25, 1.59], "O61": [5.29, 3.91, 0.98], "O62": [2.28, 4.11, 5.46], "O63": [8.03, 6.43, 6.65], "O64": [5.95, 1.5, 3.35], "O65": [5.06, 2.96, 5.77], "O66": [0.86, 5.82, 9.3], "O67": [6.89, 10.2, 3.76], "O68": [5.47, 5.98, 10.64], "O69": [3.55, 4.52, 8.88], "O70": [0.3, 2.2, 5.05], "O71": [9.04, 0.99, 5.26], "O72": [10.21, 4.85, 2.09], "O73": [9.87, 6.86, 4.19], "O74": [2.8, 9.53, 8.83], "O75": [7.05, 1.78, 7.45], "O76": [2.47, 1.4, 6.81], "O77": [3.68, 3.2, 3.19], "O78": [5.31, 6.98, 1.72], "O79": [2.21, 10.49, 2.44], "O80": [11.23, 1.38, 9.61], "O81": [0.78, 3.56, 7.61], "O82": [0.45, 10.33, 10.75], "O83": [5.43, 6.63, 7.86], "O84": [3.59, 0.8, 4.32], "O85": [8.13, 3.95, 4.2], "O86": [8.21, 5.77, 0.66], "O87": [6.28, 10.05, 0.96], "O88": [6.06, 6.34, 4.24], "O89": [0.99, 5.96, 0.57], "O90": [4.71, 11.34, 6.86], "O91": [3.79, 1.29, 1.13], "O92": [8.23, 3.04, 1.16], "O93": [2.86, 1.42, 9.79], "O94": [11.26, 6.31, 6.47], "O95": [3.17, 10.48, 11.45], "O96": [10.81, 7.54, 10.97], "O97": [0.94, 8.45, 4.29], "O98": [9.76, 8.92, 5.99], "O99": [7.98, 7.35, 9.24], "O100": [2.65, 7.69, 10.85], "O101": [6.69, 8.86, 6.8], "O102": [10.95, -0.05, 6.99], "O103": [2.56, 10.01, 5.87], "O104": [8.41, 10.8, 7.94], "N105": [2.42, 3.74, 0.78]}}, "gap_in_hse06_ev": 5.22, "gap_in_r2scan_ev": 4.06, "levels": [{"charges": "+1/0", "above_valence_edge_in_hse06_ev": 1.6, "below_conduction_edge_in_hse06_ev": 3.62, "above_valence_edge_in_r2scan_ev": 0.73}, {"charges": "0/−1", "above_valence_edge_in_hse06_ev": 1.89, "below_conduction_edge_in_hse06_ev": 3.33, "above_valence_edge_in_r2scan_ev": 1.16}], "vertical_levels": [{"from_charge": "+1", "to_charge": "0", "above_valence_edge_in_hse06_ev": 5.42, "below_conduction_edge_in_hse06_ev": -0.2, "notes_on_hse06": ["Here it lies within the conduction band."]}, {"from_charge": "0", "to_charge": "+1", "above_valence_edge_in_hse06_ev": -0.2, "below_conduction_edge_in_hse06_ev": 5.42, "notes_on_hse06": ["Here it lies within the valence band."]}, {"from_charge": "0", "to_charge": "−1", "above_valence_edge_in_hse06_ev": 3.19, "below_conduction_edge_in_hse06_ev": 2.03}, {"from_charge": "−1", "to_charge": "0", "above_valence_edge_in_hse06_ev": 0.74, "below_conduction_edge_in_hse06_ev": 4.47}], "u_by_charge_in_hse06_ev": {"0": 0.3}, "states_in_hse06": [{"charge": "+1", "unpaired_electrons": 0, "carriers": "on or beside the defect", "lowest_of_the_charges_tried_at_fermi_levels": "below 1.60 eV", "formation_energy_in_hse06_ev": 3.86, "formation_energy_in_r2scan_ev": 4.66, "correction_included_in_hse06_ev": 0.13, "bonds_of_the_added_N": "O at 1.54, Al at 1.88, Al at 2.04, La at 2.73, La at 3.20 Å", "new_bonds_between_anions": ["O45–N105 at 1.55 Å"], "other_minima": [{"uncorrected_energy_over_this_in_hse06_ev": 0.14, "unpaired_electrons": 2}, {"uncorrected_energy_over_this_in_hse06_ev": 0.19, "unpaired_electrons": 2}], "unpaired_electrons_tried_in_either_method": [0, 2], "starts": {"HSE06": 3, "r²SCAN": 17}, "largest_force_ev_per_angstrom": 0.028, "relaxed_positions_of_atoms_that_moved_over_0.15_angstrom": {"Al5": [4.07, 2.92, 1.54], "Al7": [2.9, 4.48, 3.8], "Al9": [9.23, 4.21, 0.19], "Al11": [4.82, 2.14, 4.46], "La23": [6.91, 3.02, 10.7], "La36": [10.18, 0.59, 11.64], "La40": [10.28, 4.63, 4.98], "La42": [8.32, 1.8, 3.16], "O45": [1.68, 3.87, 2.59], "O48": [6.03, 3.99, 8.7], "O53": [9.04, 4.12, 10.07], "O57": [10.86, 3.51, 0.33], "O62": [2.17, 4.17, 5.32], "O64": [6.25, 1.39, 3.86], "O65": [4.91, 3.05, 5.91], "O67": [6.83, 10.02, 3.76], "O69": [3.42, 4.72, 9.12], "O72": [10.57, 4.83, 2.66], "O77": [4.08, 3.23, 3.29], "O86": [8.5, 5.77, 0.73], "O91": [3.99, 1.24, 1.15], "N105": [2.35, 3.6, 1.22]}}, {"charge": "0", "unpaired_electrons": 1, "carriers": "on or beside the defect", "lowest_of_the_charges_tried_at_fermi_levels": "above 1.60 eV and below 1.89 eV", "formation_energy_in_hse06_ev": 5.46, "formation_energy_in_r2scan_ev": 5.4, "bonds_of_the_added_N": "Al at 1.86, Al at 2.02, La at 2.62, La at 2.94, La at 2.94 Å", "atoms_with_most_spin": [{"atom": "N105", "spin": 0.85}], "unpaired_electrons_tried_in_either_method": [1], "starts": {"HSE06": 2, "r²SCAN": 14}, "largest_force_ev_per_angstrom": 0.017, "relaxed_positions_of_atoms_that_moved_over_0.15_angstrom": {"N105": [2.37, 3.61, 0.92]}}, {"charge": "−1", "unpaired_electrons": 0, "lowest_of_the_charges_tried_at_fermi_levels": "above 1.89 eV", "formation_energy_in_hse06_ev": 7.35, "formation_energy_in_r2scan_ev": 6.56, "correction_included_in_hse06_ev": 0.11, "bonds_of_the_added_N": "Al at 1.80, Al at 1.95, La at 2.40, La at 2.68, La at 3.19 Å", "unpaired_electrons_tried_in_either_method": [0], "starts": {"HSE06": 1, "r²SCAN": 9}, "largest_force_ev_per_angstrom": 0.031, "relaxed_positions_of_atoms_that_moved_over_0.15_angstrom": {"O64": [5.98, 1.41, 3.52]}}]}